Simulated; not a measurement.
{"formula": "Ca(OH)2", "space_group": "P-3m1", "property": "the cohesive energy, and the share of it that comes from correlation", "method": {"name": "AFQMC on cohesion, starting from the crystal as relaxed in r²SCAN+rVV10", "program": "Our DFT code; VASP 6.6.1", "as_run": ["Our DFT code calculated the energy by auxiliary-field quantum Monte Carlo (AFQMC) for the structure that r²SCAN+rVV10 relaxed, in a supercell of 15 atoms at one k-point, with a basis made from PBEsol's orbitals. VASP carried it to the infinite crystal by the random-phase approximation (RPA) on Hartree–Fock orbitals."], "by_quantity": ["cohesive energy: AFQMC"], "in_general": "Auxiliary-field quantum Monte Carlo (AFQMC), without a constraint, in a supercell of up to 168 electrons, carried to the infinite crystal by Hartree–Fock and the random-phase approximation (RPA). It leaves out vibrations and spin–orbit coupling. Our DFT code does the random walk, with harder atomic datasets than a ground state's, at their own cutoff. VASP gives Hartree–Fock and the RPA. Our own scripts choose the supercells, extrapolate in the basis and the k-mesh, and add the parts.", "caveats": ["The error is judged from tests against measurements, the walk's noise and the supercell's shape."]}, "notes": ["Our DFT code calculated the energy by auxiliary-field quantum Monte Carlo (AFQMC) for the structure that r²SCAN+rVV10 relaxed, in a supercell of 15 atoms at one k-point, with a basis made from PBEsol's orbitals. VASP carried it to the infinite crystal by the random-phase approximation (RPA) on Hartree–Fock orbitals.", "The error is judged from tests against measurements, the walk's noise and the supercell's shape. Much of it cancels between two forms of one formula, whose corrections have differed by about 0.02 eV per atom in our runs. The walk had 215 orbitals, and was carried to a complete basis by walking with more for each electron in a cell of 5 atoms."], "values": {"cohesive_energy_by_AFQMC_in_eV_per_atom": 4.46, "correction_by_AFQMC_to_the_cohesive_energy_in_eV_per_atom": -0.11, "share_of_the_cohesive_energy_that_comes_from_correlation_in_%": 31}, "structure": {"cell": {"a": 3.568, "c": 4.762}, "sites": [["Ca", "1a", 0, 0, 0], ["O", "2d", "1/3", "2/3", 0.2402], ["H", "2d", "1/3", "2/3", 0.4426]], "relaxed_in": "r²SCAN+rVV10", "starting_structure": "a measured one from the Crystallography Open Database"}, "notes_on_the_results": {"notes": ["Cohesive energy by AFQMC: 4.46 ± 0.06 eV per atom, from free atoms that are calculated in the same way, without zero-point motion.", "r²SCAN+rVV10 itself gives 4.57 eV per atom, so the correction by AFQMC is −0.11 ± 0.06.", "On the same structure, Hartree–Fock gives 3.07 eV per atom, and with the RPA's correlation on its orbitals it gives 4.18. The walk adds 0.28 to that, since the RPA overstates the free atoms' correlation more than the crystal's. So correlation gives 31 ± 1% of the cohesive energy."], "on_the_method": {"uncertainty_of_the_calculation": {"cohesive energy": "0.06 eV per atom"}}}, "run_times": {"this_calculation": ["Our DFT code, PBEsol ground state (5 atoms, 48 k-points): 1 s on 4 vCPUs (Intel Xeon).", "Our DFT code, free-projection AFQMC energy with its PBEsol orbitals (15 atoms, 1 k-point, 66 correlated electrons, 215 orbitals, statistical error of 0.4 meV per atom): 10 min on 32 vCPUs (Intel Xeon).", "Our DFT code, free-projection AFQMC energy with its PBEsol orbitals, 3 runs (5 atoms, 1 k-point, 22 correlated electrons): from 36 s (72 orbitals, statistical error of 1.0 meV per atom) to 9.5 min (253 orbitals, statistical error of 1.0 meV per atom) on 16 vCPUs (Intel Xeon), summing to 12 min."]}}